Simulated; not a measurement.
{"material": "TiPt₈ on InGaAs₂(001)", "family": "metallic compounds on III–V and II–VI semiconductors", "design": {"semiconductor": "InGaAs2", "face": "(001)", "contact": "TiPt8"}, "name": "TiPt₈ on InGaAs₂(001)", "semiconductor": "InGaAs2", "semiconductor_face": "(001)", "contact": "TiPt8", "contact_structure": "relaxed from COD 1522696", "contact_space_group": "I4/mmm", "spin": "none, so any magnetic order is left out", "terminating_element": null, "segregated_element": null, "method": "Periodic cells of alternating semiconductor and contact, each with two interfaces and its own orientation of the contact, which takes the strain. The learned potential PET-MAD chose each cell's endings and arrangement. Our DFT code then relaxed all but the semiconductor's middle in r²SCAN (PAW, 480 eV). A barrier joins r²SCAN's Fermi level to the bulk's HSE06 band edges through the electrostatic potential in that middle, with spin–orbit coupling in the valence edge. It and the interface energy are means of the cell's two interfaces. The interface energy is against the bulk semiconductor and the strained contact, whose strain energy is the learned potential's, at the chemical potentials given, which are in the middle of any range that is left free, and against the pure element for any added atoms. That with no reservoir has each cell at the potentials that favour it least, of those that the two crystals allow with the difference between the two mixed elements held as given. A relaxation has settled once its forces are under 0.12 eV/Å and the next step promises under 0.03 eV, or once they are under 0.35 eV/Å and two steps have gained under 0.03 eV.", "check_against_measurements": {"summary": "This method failed its comparison with measurements on such contacts. Against 47 published barriers of cleanly laid contacts on III–V crystals, nearly all pure metals and two on an antimony-covered face, it was 0.30 eV off (root mean square), and 0.19 eV too low on average. The difference between two contacts on one crystal was 0.22 eV off, which is worse than the 0.17 eV of predicting none, though the difference between two semiconductors under one metal did beat that. These compounds, the ordered alloys and interface energies are unchecked. So these values are this method's, and aren't known to be a real contact's.", "properties": {}}, "notes": ["arsenic's chemical potential is against its layers as r²SCAN relaxed them, which lie much further apart than in grey arsenic", "every interface is clean and at 0 K; the search lets the outer 3 to 4 Å of each crystal mix, which for a reactive metal can take up most or all of the contact, as that may be only 11 Å thick", "the search is short and can miss the lowest arrangement, and the barriers have no image lowering or band bending", "the k-mesh is shifted to leave out the zone's centre, so states at a band's very edge aren't sampled; a negative barrier means that the Fermi level lies in the band, and its size is rough", "VASP supplied the band edges' small steps from the k-mesh to the true extrema, and the spin–orbit shift", "the two mixed elements' chemical potentials differ as the energies of formation of InAs and GaAs do, or as nearly as the contact allows", "InGaAs₂ is an ordered crystal, which stands for the alloy with equal parts"], "caution": "Some of these results are doubtful; see the notes after them.", "electron_barrier_eV": -0.11, "hole_barrier_eV": 0.63, "hse06_band_gap_eV": 0.52, "interface_energy_J_per_m2": 0.36, "interface_energy_with_no_reservoir_J_per_m2": 0.53, "values_are": "means over the cells", "cells_without_a_result": 0, "barrier_standard_error_eV": 0.1, "barrier_standard_error_is": "from the 0.14 eV by which such a contact's cells usually scatter", "chemical_potentials_against_the_elements_eV": {"In": -0.36, "Ga": -0.49, "As": -0.36, "Ti": -2.2, "Pt": -0.28}, "cells": [{"contact_face": "(110)", "contact_strains_percent": [0.2, -0.5], "area_angstrom2": 69.0, "formula": "As32Ga18In16Pt71Ti9", "electron_barrier_eV": -0.14, "hole_barrier_eV": 0.65, "interface_energy_J_per_m2": 0.4, "rough_electron_barriers_at_the_semiconductors_upper_and_lower_faces_from_the_field_in_its_middle_eV": [-0.3, 0.03], "k_mesh": [4, 4, 1], "largest_force_eV_per_angstrom": 0.074, "relaxation_settled": true, "thickest_mixed_layer_angstrom": 0.0, "contact_atoms": 80, "contact_atoms_over_3.6_angstrom_from_the_semiconductors": 54, "structure_from_the_learned_potential": {"lattice_angstrom": [[8.308, 0.0, 0.0], [0.0, 8.308, 0.0], [3.161, 1.148, 41.567]], "species": ["Ti", "Ti", "Pt", "Pt", "Pt", "Pt", "Pt", "Ti", "Pt", "Pt", "Pt", "Pt", "Pt", "Pt", "Pt", "Pt", "Pt", "In", "As", "As", "Ga", "In", "In", "As", "As", "As", "In", "As", "Ga", "Ga", "Ga", "Ga", "As", "As", "As", "As", "In", "In", "In", "In", "As", "As", "As", "As", "Ga", "Ga", "Ga", "Ga", "As", "As", "As", "As", "In", "In", "In", "In", "As", "As", "As", "As", "Ga", "Ga", "Ga", "Ga", "As", "As", "As", "As", "In", "In", "In", "In", "As", "As", "As", "As", "Ga", "Ga", "Ga", "Ga", "As", "Ga", "As", "Pt", "Pt", "Pt", "Pt", "Pt", "Pt", "Pt", "Pt", "Pt", "Pt", "Pt", "Pt", "Pt", "Pt", "Ti", "Pt", "Ti", "Ti", "Pt", "Pt", "Pt", "Pt", "Pt", "Pt", "Pt", "Pt", "Pt", "Pt", "Pt", "Pt", "Pt", "Pt", "Pt", "Pt", "Pt", "Pt", "Ti", "Ti", "Ti", "Pt", "Pt", "Pt", "Pt", "Pt", "Pt", "Pt", "Pt", "Pt", "Pt", "Pt", "Pt", "Pt", "Pt", "Pt", "Pt", "Pt", "Pt", "Pt", "Pt", "Pt", "Pt", "Pt", "Pt"], "cartesian_positions_angstrom": [[5.65, 4.482, -14.863], [0.223, 1.614, -14.852], [5.648, 7.209, -14.794], [2.975, 4.453, -14.793], [0.216, 7.29, -14.735], [0.077, 4.342, -14.751], [2.914, 1.602, -14.748], [2.928, 7.22, -14.757], [5.852, 1.801, -14.682], [7.05, 5.877, -12.822], [1.502, 5.779, -12.805], [4.284, 5.828, -12.83], [4.341, 0.345, -12.756], [1.598, 2.981, -12.759], [1.603, 0.262, -12.632], [4.482, 3.053, -12.693], [7.121, 0.446, -12.623], [7.261, 3.25, -12.493], [2.942, 4.431, -11.314], [5.532, 7.12, -11.226], [0.167, 7.136, -11.151], [5.822, 1.745, -10.499], [1.892, 1.684, -10.378], [-0.18, 6.354, -8.745], [8.08, 2.034, -8.829], [3.969, 1.97, -8.684], [2.327, 6.066, -9.224], [4.752, 6.249, -8.557], [-0.023, 0.092, -7.303], [8.248, 4.049, -7.393], [4.199, -0.018, -7.223], [4.183, 4.097, -7.298], [6.264, 8.328, -5.877], [6.244, 4.136, -5.929], [2.068, 0.001, -5.933], [2.044, 4.156, -5.992], [6.231, 6.231, -4.323], [6.231, 2.077, -4.323], [2.077, 6.231, -4.323], [2.077, 2.077, -4.323], [0.0, 6.231, -2.726], [8.308, 2.077, -2.726], [4.154, 6.231, -2.726], [4.154, 2.077, -2.726], [0.0, 0.0, -1.363], [8.308, 4.154, -1.363], [4.154, 0.0, -1.363], [4.154, 4.154, -1.363], [6.231, 8.308, 0.0], [6.231, 4.154, 0.0], [2.077, 0.0, 0.0], [2.077, 4.154, 0.0], [6.231, 6.231, 1.597], [6.231, 2.077, 1.597], [2.077, 6.231, 1.597], [2.077, 2.077, 1.597], [0.0, 6.231, 3.195], [8.308, 2.077, 3.195], [4.154, 6.231, 3.195], [4.154, 2.077, 3.195], [0.0, 0.0, 4.557], [8.308, 4.154, 4.557], [4.154, 0.0, 4.557], [4.154, 4.154, 4.557], [6.221, 8.286, 6.029], [6.265, 4.178, 5.94], [2.1, 0.006, 5.96], [2.039, 4.126, 5.85], [2.003, 6.171, 7.442], [6.443, 2.116, 7.55], [2.042, 2.115, 7.523], [6.395, 6.191, 7.643], [4.085, 5.424, 8.911], [4.184, 2.935, 8.973], [0.154, 6.338, 9.296], [0.102, 2.01, 9.354], [0.413, 4.2, 10.624], [0.321, 0.007, 11.086], [6.196, 2.631, 11.238], [3.267, 5.632, 11.219], [3.477, 0.078, 11.206], [3.27, 2.805, 11.248], [6.222, 5.824, 11.355], [1.843, 4.22, 12.677], [1.888, 7.02, 12.777], [7.453, 4.214, 12.818], [1.909, 1.417, 12.801], [4.705, 4.209, 12.833], [7.514, 1.424, 12.96], [4.74, 1.412, 12.896], [4.699, 6.981, 12.938], [7.488, 7.022, 12.991], [0.629, 2.892, 14.835], [3.204, 5.507, 14.856], [6.033, 2.774, 14.904], [6.112, 5.625, 14.919], [3.381, 0.093, 14.925], [3.314, 2.803, 14.92], [0.556, 0.003, 14.943], [0.538, 5.592, 14.932], [6.121, 0.057, 14.966], [4.708, 1.44, 16.838], [7.48, 6.968, 16.84], [1.926, 4.193, 16.816], [4.722, 6.988, 16.866], [7.497, 4.213, 16.846], [1.96, 1.463, 16.866], [7.469, 1.424, 16.866], [1.928, 6.94, 16.869], [4.671, 4.189, 16.848], [0.57, 2.838, 18.897], [3.341, 0.066, 18.899], [6.106, 5.603, 18.892], [3.307, 5.572, 18.895], [6.075, 2.808, 18.89], [0.543, 0.033, 18.898], [6.095, 0.051, 18.928], [0.556, 5.585, 18.926], [3.321, 2.824, 18.927], [7.479, 6.97, 20.844], [1.938, 4.204, 20.852], [4.705, 1.438, 20.842], [7.437, 1.395, 20.847], [1.899, 6.933, 20.854], [4.668, 4.167, 20.851], [4.749, 7.015, 20.85], [7.515, 4.246, 20.851], [1.977, 1.475, 20.852], [6.092, 0.051, 22.763], [0.553, 5.589, 22.779], [3.324, 2.82, 22.773], [6.108, 5.607, 22.806], [0.57, 2.836, 22.806], [3.341, 0.066, 22.805], [0.537, 0.035, 22.807], [3.304, 5.575, 22.81], [6.078, 2.802, 22.802], [1.949, 1.463, 24.844], [4.723, 6.999, 24.844], [7.507, 4.2, 24.846], [4.693, 4.184, 24.835], [7.458, 1.422, 24.834], [1.929, 6.962, 24.851], [7.469, 6.978, 24.866], [1.946, 4.201, 24.873], [4.714, 1.433, 24.87]]}, "structure_relaxed_in_r2scan": {"lattice_angstrom": [[8.308, 0.0, 0.0], [0.0, 8.308, 0.0], [3.164, 1.156, 41.563]], "species": ["Ti", "Ti", "Pt", "Pt", "Pt", "Pt", "Pt", "Ti", "Pt", "Pt", "Pt", "Pt", "Pt", "Pt", "Pt", "Pt", "Pt", "In", "As", "As", "Ga", "In", "In", "As", "As", "As", "In", "As", "Ga", "Ga", "Ga", "Ga", "As", "As", "As", "As", "In", "In", "In", "In", "As", "As", "As", "As", "Ga", "Ga", "Ga", "Ga", "As", "As", "As", "As", "In", "In", "In", "In", "As", "As", "As", "As", "Ga", "Ga", "Ga", "Ga", "As", "As", "As", "As", "In", "In", "In", "In", "As", "As", "As", "As", "Ga", "Ga", "Ga", "Ga", "As", "Ga", "As", "Pt", "Pt", "Pt", "Pt", "Pt", "Pt", "Pt", "Pt", "Pt", "Pt", "Pt", "Pt", "Pt", "Pt", "Ti", "Pt", "Ti", "Ti", "Pt", "Pt", "Pt", "Pt", "Pt", "Pt", "Pt", "Pt", "Pt", "Pt", "Pt", "Pt", "Pt", "Pt", "Pt", "Pt", "Pt", "Pt", "Ti", "Ti", "Ti", "Pt", "Pt", "Pt", "Pt", "Pt", "Pt", "Pt", "Pt", "Pt", "Pt", "Pt", "Pt", "Pt", "Pt", "Pt", "Pt", "Pt", "Pt", "Pt", "Pt", "Pt", "Pt", "Pt", "Pt"], "cartesian_positions_angstrom": [[5.667, 4.467, -14.884], [0.219, 1.624, -14.856], [5.654, 7.2, -14.822], [2.988, 4.44, -14.809], [0.214, 7.296, -14.746], [0.102, 4.363, -14.767], [2.91, 1.592, -14.768], [2.934, 7.22, -14.794], [5.834, 1.762, -14.697], [7.054, 5.868, -12.856], [1.51, 5.785, -12.843], [4.29, 5.842, -12.891], [4.346, 0.364, -12.796], [1.602, 2.983, -12.793], [1.605, 0.252, -12.663], [4.506, 3.07, -12.712], [7.128, 0.452, -12.609], [7.279, 3.235, -12.499], [2.955, 4.443, -11.345], [5.556, 7.161, -11.277], [0.178, 7.124, -11.184], [5.765, 1.774, -10.511], [1.878, 1.681, -10.41], [-0.16, 6.332, -8.751], [8.062, 2.052, -8.83], [3.946, 1.971, -8.645], [2.368, 6.106, -9.317], [4.757, 6.229, -8.509], [-0.021, 0.088, -7.317], [8.24, 4.062, -7.393], [4.195, -0.041, -7.203], [4.146, 4.114, -7.276], [6.27, 8.328, -5.868], [6.228, 4.137, -5.915], [2.06, 0.001, -5.918], [2.018, 4.147, -5.96], [6.231, 6.231, -4.323], [6.231, 2.077, -4.323], [2.077, 6.231, -4.323], [2.077, 2.077, -4.323], [0.0, 6.231, -2.726], [8.308, 2.077, -2.726], [4.154, 6.231, -2.726], [4.154, 2.077, -2.726], [0.0, 0.0, -1.363], [8.308, 4.154, -1.363], [4.154, 0.0, -1.363], [4.154, 4.154, -1.363], [6.231, 8.308, 0.0], [6.231, 4.154, 0.0], [2.077, 0.0, 0.0], [2.077, 4.154, 0.0], [6.231, 6.231, 1.597], [6.231, 2.077, 1.597], [2.077, 6.231, 1.597], [2.077, 2.077, 1.597], [0.0, 6.231, 3.195], [8.308, 2.077, 3.195], [4.154, 6.231, 3.195], [4.154, 2.077, 3.195], [0.0, 0.0, 4.557], [8.308, 4.154, 4.557], [4.154, 0.0, 4.557], [4.154, 4.154, 4.557], [6.212, 8.29, 6.001], [6.263, 4.162, 5.916], [2.105, -0.002, 5.941], [2.038, 4.136, 5.844], [2.002, 6.177, 7.462], [6.405, 2.112, 7.565], [2.022, 2.112, 7.495], [6.392, 6.182, 7.611], [4.1, 5.415, 8.903], [4.141, 2.935, 8.939], [0.117, 6.314, 9.283], [0.102, 1.996, 9.321], [0.4, 4.156, 10.641], [0.31, 0.031, 11.148], [6.199, 2.656, 11.364], [3.279, 5.617, 11.232], [3.505, 0.076, 11.256], [3.293, 2.811, 11.259], [6.218, 5.815, 11.393], [1.848, 4.232, 12.69], [1.896, 7.031, 12.732], [7.472, 4.244, 12.882], [1.935, 1.432, 12.821], [4.717, 4.217, 12.853], [7.54, 1.428, 12.993], [4.735, 1.414, 12.969], [4.717, 6.991, 12.979], [7.497, 7.016, 13.038], [0.643, 2.878, 14.846], [3.197, 5.504, 14.861], [6.045, 2.782, 14.931], [6.11, 5.612, 14.944], [3.375, 0.076, 14.934], [3.324, 2.802, 14.961], [0.577, -0.007, 14.956], [0.561, 5.597, 14.957], [6.132, 0.057, 14.998], [4.713, 1.443, 16.844], [7.494, 6.964, 16.845], [1.934, 4.184, 16.821], [4.736, 6.986, 16.89], [7.504, 4.208, 16.858], [1.97, 1.46, 16.885], [7.481, 1.42, 16.884], [1.94, 6.933, 16.896], [4.669, 4.191, 16.877], [0.584, 2.842, 18.898], [3.352, 0.07, 18.898], [6.12, 5.6, 18.894], [3.312, 5.567, 18.902], [6.088, 2.807, 18.895], [0.551, 0.032, 18.903], [6.102, 0.051, 18.931], [0.563, 5.582, 18.937], [3.331, 2.822, 18.946], [7.489, 6.975, 20.847], [1.947, 4.207, 20.856], [4.722, 1.436, 20.847], [7.456, 1.403, 20.843], [1.912, 6.937, 20.85], [4.684, 4.171, 20.851], [4.751, 7.011, 20.851], [7.523, 4.245, 20.852], [1.99, 1.473, 20.856], [6.106, 0.048, 22.75], [0.561, 5.595, 22.769], [3.335, 2.823, 22.76], [6.115, 5.604, 22.808], [0.589, 2.844, 22.805], [3.351, 0.073, 22.809], [0.553, 0.038, 22.807], [3.31, 5.57, 22.809], [6.085, 2.804, 22.801], [1.955, 1.465, 24.836], [4.733, 7.01, 24.815], [7.52, 4.199, 24.83], [4.702, 4.189, 24.825], [7.461, 1.422, 24.797], [1.942, 6.956, 24.833], [7.478, 6.973, 24.856], [1.954, 4.204, 24.88], [4.714, 1.438, 24.871]]}}, {"contact_face": "(100)", "contact_strains_percent": [6.2, -0.5], "area_angstrom2": 69.0, "formula": "As32Ga17In16Pt54Ti6", "electron_barrier_eV": -0.08, "hole_barrier_eV": 0.6, "interface_energy_J_per_m2": 0.32, "depth_of_the_deepest_atom_whose_bonding_differs_from_the_bulks_angstrom": 4.3, "k_mesh": [4, 4, 1], "largest_force_eV_per_angstrom": 0.094, "relaxation_settled": true, "thickest_mixed_layer_angstrom": 1.0, "contact_atoms": 60, "contact_atoms_over_3.6_angstrom_from_the_semiconductors": 34, "structure_from_the_learned_potential": {"lattice_angstrom": [[8.308, 0.0, 0.0], [0.0, 8.308, 0.0], [-0.882, -0.773, 37.064]], "species": ["Ti", "Ti", "Pt", "Pt", "Pt", "Pt", "Pt", "Pt", "Pt", "Pt", "Pt", "Pt", "Ga", "Pt", "Pt", "Pt", "As", "As", "Pt", "Pt", "As", "As", "In", "In", "In", "In", "As", "As", "As", "As", "Ga", "Ga", "Ga", "Ga", "As", "As", "As", "As", "In", "In", "In", "In", "As", "As", "As", "As", "Ga", "Ga", "Ga", "Ga", "As", "As", "As", "As", "In", "In", "In", "In", "As", "As", "As", "As", "Ga", "Ga", "Ga", "Ga", "As", "As", "As", "As", "In", "In", "In", "In", "As", "As", "As", "As", "Pt", "Ga", "Ga", "Ga", "Ga", "Pt", "Pt", "Pt", "Pt", "Pt", "Pt", "Pt", "Pt", "Pt", "Pt", "Ti", "Ti", "Pt", "Pt", "Pt", "Pt", "Pt", "Pt", "Pt", "Pt", "Pt", "Pt", "Pt", "Pt", "Ti", "Ti", "Pt", "Pt", "Pt", "Pt", "Pt", "Pt", "Pt", "Pt", "Pt", "Pt", "Pt", "Pt", "Pt", "Pt", "Pt", "Pt"], "cartesian_positions_angstrom": [[6.242, 6.968, -15.802], [2.088, 6.958, -15.762], [2.089, 4.265, -15.75], [2.09, 1.333, -15.741], [6.242, 4.221, -15.724], [6.241, 1.38, -15.652], [3.983, 2.778, -14.37], [0.193, 2.777, -14.378], [4.205, 5.544, -14.378], [8.281, 5.546, -14.384], [4.269, 0.0, -14.3], [8.216, 0.001, -14.302], [6.245, 6.058, -13.064], [6.243, 2.536, -12.918], [2.087, 6.77, -12.995], [2.085, 1.509, -12.854], [4.496, 4.146, -12.343], [7.997, 4.143, -12.359], [2.092, 4.134, -12.094], [6.241, 8.291, -12.137], [0.435, 8.276, -11.907], [3.737, 8.278, -11.909], [2.077, 6.08, -10.3], [6.234, 1.931, -10.285], [2.08, 2.256, -10.235], [6.225, 6.434, -10.209], [8.298, 2.093, -8.665], [4.171, 2.092, -8.664], [0.016, 6.222, -8.666], [4.134, 6.225, -8.66], [0.013, 0.005, -7.297], [8.3, 4.156, -7.281], [4.148, 0.008, -7.294], [4.169, 4.156, -7.28], [6.236, 8.307, -5.938], [6.235, 4.155, -5.917], [2.08, 0.002, -5.926], [2.081, 4.153, -5.93], [6.231, 6.231, -4.323], [6.231, 2.077, -4.323], [2.077, 6.231, -4.323], [2.077, 2.077, -4.323], [0.0, 6.231, -2.726], [8.308, 2.077, -2.726], [4.154, 6.231, -2.726], [4.154, 2.077, -2.726], [0.0, 0.0, -1.363], [8.308, 4.154, -1.363], [4.154, 0.0, -1.363], [4.154, 4.154, -1.363], [6.231, 8.308, 0.0], [6.231, 4.154, 0.0], [2.077, 0.0, 0.0], [2.077, 4.154, 0.0], [6.231, 6.231, 1.597], [6.231, 2.077, 1.597], [2.077, 6.231, 1.597], [2.077, 2.077, 1.597], [0.0, 6.231, 3.195], [8.308, 2.077, 3.195], [4.154, 6.231, 3.195], [4.154, 2.077, 3.195], [0.0, 0.0, 4.557], [8.308, 4.154, 4.557], [4.154, 0.0, 4.557], [4.154, 4.154, 4.557], [6.22, 8.283, 5.947], [6.22, 4.181, 5.95], [2.082, -0.045, 5.954], [2.084, 4.189, 5.954], [5.676, 6.236, 7.516], [6.335, 2.079, 7.486], [2.185, 2.073, 7.481], [2.037, 6.227, 7.612], [0.098, 2.032, 9.16], [4.261, 2.022, 9.19], [7.305, 6.189, 9.693], [3.922, 6.181, 9.804], [1.382, 6.195, 10.163], [1.216, 0.418, 10.686], [1.212, 3.65, 10.683], [5.389, 0.423, 10.733], [5.378, 3.63, 10.73], [3.034, 2.029, 11.533], [7.261, 2.029, 11.556], [7.395, 4.801, 11.684], [7.41, 7.563, 11.696], [3.33, 4.785, 11.748], [3.348, 7.577, 11.749], [1.19, 0.582, 13.194], [1.184, 3.476, 13.193], [5.351, 0.577, 13.225], [5.346, 3.483, 13.221], [5.355, 6.183, 13.227], [1.204, 6.182, 13.236], [7.455, 4.838, 14.448], [7.456, 7.528, 14.456], [3.279, 4.835, 14.476], [3.279, 7.531, 14.479], [7.426, 2.028, 14.514], [3.279, 2.027, 14.519], [1.21, 6.181, 15.833], [5.37, 6.182, 15.813], [1.2, 0.68, 15.934], [5.359, 0.678, 15.949], [1.2, 3.37, 15.93], [5.359, 3.371, 15.942], [7.433, 2.023, 17.24], [3.284, 2.023, 17.24], [7.434, 4.745, 17.237], [3.282, 4.743, 17.245], [7.436, 7.624, 17.251], [3.282, 7.626, 17.257], [1.204, 3.382, 18.583], [5.358, 3.385, 18.596], [1.205, 0.675, 18.596], [5.359, 0.668, 18.616], [1.205, 6.192, 18.664], [5.36, 6.184, 18.659], [7.423, 2.028, 19.935], [3.298, 2.028, 19.938], [7.452, 4.847, 20.005], [3.266, 4.845, 20.01], [7.432, 7.537, 20.043], [3.288, 7.536, 20.044]]}, "structure_relaxed_in_r2scan": {"lattice_angstrom": [[8.308, 0.0, 0.0], [0.0, 8.308, 0.0], [-0.896, -0.736, 37.043]], "species": ["Ti", "Ti", "Pt", "Pt", "Pt", "Pt", "Pt", "Pt", "Pt", "Pt", "Pt", "Pt", "Ga", "Pt", "Pt", "Pt", "As", "As", "Pt", "Pt", "As", "As", "In", "In", "In", "In", "As", "As", "As", "As", "Ga", "Ga", "Ga", "Ga", "As", "As", "As", "As", "In", "In", "In", "In", "As", "As", "As", "As", "Ga", "Ga", "Ga", "Ga", "As", "As", "As", "As", "In", "In", "In", "In", "As", "As", "As", "As", "Ga", "Ga", "Ga", "Ga", "As", "As", "As", "As", "In", "In", "In", "In", "As", "As", "As", "As", "Pt", "Ga", "Ga", "Ga", "Ga", "Pt", "Pt", "Pt", "Pt", "Pt", "Pt", "Pt", "Pt", "Pt", "Pt", "Ti", "Ti", "Pt", "Pt", "Pt", "Pt", "Pt", "Pt", "Pt", "Pt", "Pt", "Pt", "Pt", "Pt", "Ti", "Ti", "Pt", "Pt", "Pt", "Pt", "Pt", "Pt", "Pt", "Pt", "Pt", "Pt", "Pt", "Pt", "Pt", "Pt", "Pt", "Pt"], "cartesian_positions_angstrom": [[6.242, 6.956, -15.804], [2.084, 6.919, -15.745], [2.085, 4.255, -15.738], [2.084, 1.295, -15.743], [6.241, 4.169, -15.684], [6.24, 1.345, -15.654], [3.963, 2.793, -14.39], [0.2, 2.792, -14.391], [4.205, 5.53, -14.409], [8.278, 5.529, -14.413], [4.29, -0.014, -14.306], [8.188, -0.017, -14.31], [6.241, 6.08, -13.119], [6.237, 2.571, -12.941], [2.087, 6.792, -13.051], [2.083, 1.507, -12.884], [4.494, 4.182, -12.311], [7.98, 4.184, -12.313], [2.083, 4.155, -12.106], [6.234, 8.31, -12.147], [0.437, 8.275, -11.888], [3.727, 8.275, -11.88], [2.08, 6.077, -10.315], [6.236, 1.968, -10.303], [2.082, 2.272, -10.269], [6.233, 6.377, -10.274], [8.307, 2.089, -8.663], [4.164, 2.089, -8.662], [0.014, 6.222, -8.666], [4.145, 6.222, -8.664], [0.004, 0.001, -7.303], [8.296, 4.156, -7.287], [4.154, 0.001, -7.302], [4.171, 4.156, -7.286], [6.233, 8.308, -5.928], [6.233, 4.156, -5.91], [2.079, 0.001, -5.928], [2.079, 4.154, -5.927], [6.231, 6.231, -4.323], [6.231, 2.077, -4.323], [2.077, 6.231, -4.323], [2.077, 2.077, -4.323], [0.0, 6.231, -2.726], [8.308, 2.077, -2.726], [4.154, 6.231, -2.726], [4.154, 2.077, -2.726], [0.0, 0.0, -1.363], [8.308, 4.154, -1.363], [4.154, 0.0, -1.363], [4.154, 4.154, -1.363], [6.231, 8.308, 0.0], [6.231, 4.154, 0.0], [2.077, 0.0, 0.0], [2.077, 4.154, 0.0], [6.231, 6.231, 1.597], [6.231, 2.077, 1.597], [2.077, 6.231, 1.597], [2.077, 2.077, 1.597], [0.0, 6.231, 3.195], [8.308, 2.077, 3.195], [4.154, 6.231, 3.195], [4.154, 2.077, 3.195], [0.0, 0.0, 4.557], [8.308, 4.154, 4.557], [4.154, 0.0, 4.557], [4.154, 4.154, 4.557], [6.232, 8.264, 5.944], [6.228, 4.2, 5.943], [2.084, -0.026, 5.918], [2.085, 4.178, 5.924], [5.562, 6.232, 7.538], [6.344, 2.08, 7.462], [2.188, 2.072, 7.478], [2.282, 6.233, 7.566], [0.106, 2.073, 9.161], [4.284, 2.012, 9.174], [7.436, 6.172, 9.691], [4.062, 6.185, 10.003], [1.545, 6.241, 10.086], [1.17, 0.392, 10.658], [1.167, 3.746, 10.663], [5.359, 0.41, 10.753], [5.316, 3.606, 10.76], [2.908, 2.035, 11.573], [7.189, 2.024, 11.574], [7.319, 4.802, 11.709], [7.394, 7.542, 11.715], [3.273, 4.773, 11.844], [3.296, 7.602, 11.852], [1.141, 0.578, 13.212], [1.132, 3.475, 13.203], [5.339, 0.571, 13.25], [5.309, 3.471, 13.252], [5.323, 6.182, 13.282], [1.19, 6.181, 13.28], [7.428, 4.835, 14.443], [7.435, 7.518, 14.462], [3.261, 4.83, 14.512], [3.264, 7.532, 14.527], [7.398, 2.027, 14.535], [3.258, 2.023, 14.541], [1.178, 6.177, 15.839], [5.359, 6.173, 15.832], [1.187, 0.681, 15.948], [5.35, 0.674, 15.963], [1.184, 3.361, 15.946], [5.351, 3.361, 15.961], [7.427, 2.023, 17.253], [3.259, 2.026, 17.245], [7.424, 4.739, 17.226], [3.272, 4.74, 17.243], [7.422, 7.616, 17.26], [3.271, 7.622, 17.274], [1.194, 3.389, 18.599], [5.352, 3.387, 18.604], [1.195, 0.692, 18.601], [5.347, 0.678, 18.604], [1.187, 6.2, 18.64], [5.345, 6.196, 18.653], [7.382, 2.021, 19.934], [3.306, 2.025, 19.933], [7.423, 4.862, 19.97], [3.266, 4.859, 19.976], [7.427, 7.535, 20.041], [3.259, 7.532, 20.045]]}}], "notes_on_the_results": {"notes": ["at electron barriers under 0.17 eV the Fermi level is inside r²SCAN's own conduction band, whose electrons may hold the barrier up", "the search could add or remove atoms at the chemical potentials given, as if from a reservoir, and the interface energy includes what that gained; had the two crystals been their only source, with pure elements left over or the alloy's proportions shifted, the same cells would give 0.53 J/m², or less if those elements reacted in turn", "along (001) this ordered alloy is a stack of pure planes, and the search tried only three of each face's four endings, so which parent compound's layer meets the contact, and a surplus of up to a plane, may come from that limit or from only a slight preference", "the calculated gap is 0.2 to 0.4 eV narrower than the measured one"]}, "run_times": ["structure search with the learned potential PET-MAD, 2 runs (125 to 146 atoms): 500 to 667 s each on 16 vCPUs (Intel Xeon).", "r²SCAN relaxation in our DFT code, 2 runs (125 to 146 atoms): 187 to 210 s each on 16 vCPUs (AMD EPYC).", "r²SCAN single point in our DFT code (146 atoms): 775 s on 60 vCPUs (Intel Xeon).", "r²SCAN single point in our DFT code (125 atoms): 369 s on 16 vCPUs (AMD EPYC)."]}